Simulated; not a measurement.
{"formula": "Co5IrGa6", "space_group": "Cmmm", "property": "Bader charges", "method": {"name": "r²SCAN, with Bader's analysis of the density", "program": "our DFT code", "known_error": "In our tests on over 100 crystals, our DFT code's and VASP's mean charges of an element differed by 0.01 e in the median, and by about 0.3 e at most, in perchlorates, where our DFT code's match a calculation with all the electrons."}, "notes": ["Sites are numbered by element in the order of the structure's list, and are given only where an element's atoms differ by 0.05 e or more.", "A Bader charge is not an oxidation state: in a salt it's usually smaller, and in an alloy it also counts how the atoms share the space.", "Our own script averages the atoms' charges, and gives any maximum of the density on a bond between two like atoms of a non-metal or metalloid to those atoms.", "Electrons between the atoms, as in an electride, count as an atom's unless the density has a maximum there.", "The values leave out spin–orbit coupling.", "The remaining notes are on the crystal's structure and ground state.", "r²SCAN puts the magnetic metals Cr, Fe and Co too low in energy beside many of their compounds, so one that has been made can seem unstable, most of all where that element is among its competing phases.", "r²SCAN can give a metal moments that are too large, or that the real one lacks, and can choose the wrong order."], "structure": {"cell": {"a": 4.119, "b": 12.353, "c": 5.71}, "sites": [["Co", "2a", 0, 0, 0], ["Co", "4i", 0, 0.3327, 0], ["Co", "4j", 0, 0.334, 0.5], ["Ir", "2d", 0, 0, 0.5], ["Ga", "4l", 0, 0.5, 0.2381], ["Ga", "8n", 0, 0.1705, 0.2455]], "relaxed_in": "r²SCAN", "starting_structure": "a calculated one from the Alexandria database"}, "values": {"mean_charges_e": {"Co": -0.27, "Ir": -1.25, "Ga": 0.43}, "charges_of_unlike_sites_e": {"Co1": -0.18, "Co2": -0.38, "Co3": -0.2, "Ga1": 0.48, "Ga2": 0.41}, "mean_basin_volumes_Å3": {"Co": 11.9, "Ir": 18.4, "Ga": 11.2}}, "ground_state": {"method": "r²SCAN", "program": "our DFT code", "energy_above_hull_meV_per_atom": 24, "magnetic_order": "ferrimagnetic"}, "run_times": {"this_property": ["Our DFT code, r²SCAN single point with Bader charges (12 atoms, 576 k-points, spin-polarised): 56 s on 16 vCPUs (AMD EPYC)."]}}